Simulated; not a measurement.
{"formula": "CoB", "space_group": "Pnma", "property": "optical response and colour of a metal", "method": {"name": "r²SCAN", "program": "dft", "known_error": "In our tests on 21 metals, its reflectance near 633 nm missed the measured one by 4 percentage points in the median, but by 19 to 28 in copper, TiN and AuAl₂, and in an earlier test by 38 in VN."}, "notes": ["The spectrum is that of independent particles, without local fields or spin–orbit coupling. The free electrons' damping isn't calculated, but taken as 0.1 eV. The transitions between bands are smeared by 0.1 eV, and their lifetimes, which would smooth peaks and dips, are left out.", "A reflectance is a flat surface's at normal incidence, and the colour is that of its mirror reflection in daylight. They and ε are means over polarisations. The film is free-standing and has that mean ε, and the sunlight is AM1.5G. The sphere is far smaller than the wavelength, and a value for a range is a mean over photon energy."], "caution": "Some of these results are doubtful; see the notes after them.", "structure": {"cell": {"a": 5.114, "b": 3.044, "c": 3.881}, "sites": [["Co", "4c", 0.1772, 0.25, 0.1276], ["B", "4c", 0.0322, 0.25, 0.6251]], "relaxed_in": "r²SCAN", "starting_structure": "a measured one from the Crystallography Open Database"}, "values": {"unscreened_plasma_energy_of_free_electrons_eV": null, "polarisation_of_plasmon_and_onset": "none, as they are those of the mean ε", "lowest_plasmon_eV": null, "interband_onset_eV": null, "reflectance_percent": {"450 nm": 51, "550 nm": 59, "633 nm": 61, "650 nm": 60}, "permittivity_at_633_nm": {"ε1": -2.1, "ε2": 28}, "interband_ε2": {"0.5 eV": 23, "0.75 eV": 29, "1 eV": 50, "1.25 eV": 53, "1.5 eV": 47, "2 eV": 27, "3 eV": 10, "5 eV": 10}, "plasmonic_quality_−ε1/ε2_at_633_nm": 0.08, "colour_CIELAB": {"L*": 81, "a*": -1, "b*": 8, "C*": 8}, "sunlight_absorbed_by_an_opaque_piece_percent": 41, "daylight_through_a_10_nm_film_percent": 20, "width_of_hyperbolic_range_eV": 0.0, "absorption_of_a_small_sphere_in_water_um2_per_um3": {"400 to 700 nm": 16, "700 to 1350 nm": 2.9}, "mean_interband_ε2_from_800_to_2500_nm": 42}, "ground_state": {"method": "r²SCAN", "program": "dft", "energy_above_hull_meV_per_atom": 0, "magnetic_order": "none"}, "notes_on_the_results": {"notes": ["In this method it is a semimetal, whose few free carriers depend on how the Fermi level is smeared. Their plasma energy comes out about 0.9 eV, which is too rough to count as a value, and the plasmon gets none either.", "Up to 8 eV, the mean ε₂ of the transitions between bands has local peaks of 53 at 1.3 eV and 11 at 4.6 eV. It is already over 1 at 0.3 eV, the lowest energy that is looked at, so no onset is given.", "At 633 nm, by axis, ε is −1.2 + 39i along a, 7.4 + 21i along b and −13 + 23i along c. Depending on the polarisation, it reflects 64% along a, 50% along b and 68% along c, a contrast of 18 points.", "The absorption of a small sphere of it in water has no strong, clear peak between 0.5 and 5 eV, but rises to 41 μm² per μm³ by 5 eV. The sphere's plasmon needs ε₁ near −3.5 and a small ε₂.", "From 1.45 eV to 3.29 eV, ε₁ is negative for one polarisation and positive for another, and that is the widest of several such stretches. But to count as hyperbolic it has to be larger in size than ε₂ in both, and no such range is 0.05 eV wide. Within that stretch it comes nearest at 1.88 eV, where ε is 0.19 + 40i along a, 7.5 + 18i along b and −14 + 27i along c.", "The remaining notes are on the crystal's structure and ground state.", "The ground state's bands, in r²SCAN, touch or overlap only slightly, and that functional can close a real gap."]}, "run_times": {"this_property": ["r²SCAN single point with independent-particle optics (8 atoms, 960 k-points, 44 empty bands): 58 min on 4 vCPUs (Intel Xeon)."]}}